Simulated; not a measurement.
{"formula": "C2H9FeNO7P2", "space_group": "P-1", "property": "dielectric response", "method": {"name": "r²SCAN+U+rVV10 (U = 2.5 eV on Fe) finite displacements for the vibrations and the Born charges, by forces and Berry phases, and HSE06 perturbation theory for the electronic permittivity, at 0 K, in its magnetic order", "program": "dft", "known_error": "In our tests of this method on magnetic insulators in which HSE06 gave a value, most of them with a U, the electronic permittivity was typically 5% from the measured one (12 crystals, whose mean errors reached 10%), and the static one typically 7% (15, many measured at room temperature, whose mean errors reached 21%), but no tested crystal was molecular or hydrogen-bonded or was made of layers or chains."}, "notes": ["Perturbation theory here doesn't take r²SCAN with spin, so the electronic permittivity is HSE06's, on the same structure.", "Any group that turns in the real crystal, and would add to the static permittivity, is held here in one orientation.", "The indices and the reflectance, at normal incidence, hold well below the gap and above the vibrations, and the polarisability is by Clausius and Mossotti's relation. A single permittivity is a mean over directions, and the single index and the reflectance follow from the mean electronic permittivity. The principal indices are listed lowest first, and the birefringence is their spread.", "Tensors have x along a and y in the plane of a and b, and a Born tensor is that of the atom at its site's listed position, with a row for each direction of the field. An element's sites are numbered in the structure's order.", "The listed frequencies are harmonic, at Γ and transverse, with each degenerate set given once. Stability away from Γ wasn't calculated.", "The remaining notes are on the crystal's structure and ground state.", "In our tests on oxides, the gap in r²SCAN with a U missed measured ones by 0.5 eV on average, and was about as often too wide as too narrow.", "r²SCAN+U+rVV10 can choose the wrong magnetic order, or give one to a crystal that really has none."], "caution": "Some of these results are doubtful; see the notes after them.", "structure": {"cell": {"a": 5.504, "b": 7.668, "c": 9.876, "alpha": 71.61, "beta": 82.67, "gamma": 87.3}, "sites": [["N", "2i", 0.2052, 0.146, 0.3655], ["H", "2i", 0.0507, 0.1825, 0.3133], ["H", "2i", 0.125, 0.7977, 0.0589], ["H", "2i", 0.1587, 0.1246, 0.474], ["H", "2i", 0.2331, 0.8425, 0.8409], ["H", "2i", 0.2087, 0.3882, 0.0339], ["H", "2i", 0.2677, 0.1506, 0.0564], ["H", "2i", 0.2915, 0.0331, 0.3446], ["H", "2i", 0.3186, 0.2595, 0.3327], ["H", "2i", 0.4936, 0.3167, 0.9629], ["Fe", "2i", 0.1777, 0.6372, 0.3633], ["C", "2i", 0.1933, 0.3163, 0.843], ["C", "2i", 0.2973, 0.2903, 0.9833], ["P", "2i", 0.2763, 0.544, 0.7122], ["P", "2i", 0.2821, 0.14, 0.7552], ["O", "2i", 0.073, 0.6864, 0.137], ["O", "2i", 0.0978, 0.1586, 0.6487], ["O", "2i", 0.1245, 0.5573, 0.5893], ["O", "2i", 0.2023, 0.6928, 0.7804], ["O", "2i", 0.2357, 0.9514, 0.8805], ["O", "2i", 0.4481, 0.4618, 0.3303], ["O", "2i", 0.4519, 0.8464, 0.3072]], "relaxed_in": "r²SCAN+U+rVV10 (U = 2.5 eV on Fe)", "starting_structure": "a measured one from the Crystallography Open Database"}, "values": {"static_permittivity": 5.17, "electronic_permittivity": 2.61, "ionic_permittivity": 2.55, "refractive_index": 1.62, "principal_refractive_indices": [1.597, 1.623, 1.629], "birefringence": 0.032, "reflectance_below_the_gap": 0.056, "electronic_polarisability_Å3_per_formula_unit": 16.4, "static_permittivity_tensor": [[5.06, -0.05, 0.21], [-0.05, 5.73, 0.19], [0.21, 0.19, 4.71]], "electronic_permittivity_tensor": [[2.65, -0.01, 0], [-0.01, 2.64, 0.01], [0, 0.01, 2.55]], "born_charges_e": [{"site": "N", "mean": -0.87, "tensor": [[-0.84, -0.01, -0.05], [0.06, -1.04, -0.05], [-0.01, -0.11, -0.72]]}, {"site": "H1", "mean": 0.53, "tensor": [[0.8, -0.17, 0.33], [-0.28, 0.41, -0.16], [0.24, -0.07, 0.37]]}, {"site": "H2", "mean": 0.58, "tensor": [[0.38, 0.12, -0.27], [0.08, 0.47, -0.21], [-0.21, -0.25, 0.9]]}, {"site": "H3", "mean": 0.54, "tensor": [[0.24, 0.04, 0.01], [0.02, 0.4, 0.29], [-0.03, 0.26, 1.0]]}, {"site": "H4", "mean": 1.0, "tensor": [[0.38, 0.18, 0.07], [0.28, 2.12, 0.69], [0.05, 0.39, 0.48]]}, {"site": "H5", "mean": 0.06, "tensor": [[0.1, 0.03, -0.05], [0.03, 0.03, -0.05], [-0.03, -0.07, 0.04]]}, {"site": "H6", "mean": 0.01, "tensor": [[0.12, -0.03, -0.01], [-0.04, -0.01, 0.09], [0, 0.13, -0.07]]}, {"site": "H7", "mean": 0.6, "tensor": [[0.49, -0.42, -0.12], [-0.35, 1.03, 0.17], [-0.1, 0.21, 0.28]]}, {"site": "H8", "mean": 0.58, "tensor": [[0.58, 0.49, -0.08], [0.43, 0.89, -0.07], [-0.07, -0.09, 0.26]]}, {"site": "H9", "mean": 0.07, "tensor": [[-0.02, -0.04, 0.04], [-0.03, 0.13, 0], [0.01, 0, 0.1]]}, {"site": "Fe", "mean": 2.31, "tensor": [[2.87, -0.28, 0.05], [-0.16, 1.96, -0.1], [-0.02, -0.1, 2.11]]}, {"site": "C1", "mean": -0.05, "tensor": [[0.53, 0.01, -0.16], [0.04, -0.53, 0.11], [-0.14, 0.13, -0.17]]}, {"site": "C2", "mean": -0.07, "tensor": [[-0.12, -0.01, -0.12], [0.02, -0.03, -0.06], [0.1, -0.05, -0.06]]}, {"site": "P1", "mean": 3.1, "tensor": [[3.42, -0.15, 0.08], [-0.09, 3.14, 0.3], [0.18, 0.31, 2.75]]}, {"site": "P2", "mean": 3.03, "tensor": [[3.35, 0.09, 0], [-0.09, 2.98, -0.51], [0.08, -0.39, 2.75]]}, {"site": "O1", "mean": -1.11, "tensor": [[-1.51, -0.09, 0.24], [-0.03, -0.66, -0.03], [0.14, 0.01, -1.15]]}, {"site": "O2", "mean": -1.68, "tensor": [[-1.89, 0.13, -0.53], [0.13, -1.42, -0.12], [-0.61, -0.21, -1.73]]}, {"site": "O3", "mean": -1.71, "tensor": [[-1.74, -0.23, -0.51], [-0.23, -1.2, -0.07], [-0.57, -0.08, -2.18]]}, {"site": "O4", "mean": -1.81, "tensor": [[-1.28, 0.23, -0.08], [0.2, -2.92, -0.66], [-0.06, -0.49, -1.23]]}, {"site": "O5", "mean": -1.72, "tensor": [[-0.91, -0.21, 0.17], [-0.26, -2.65, 0.52], [0.13, 0.52, -1.6]]}, {"site": "O6", "mean": -1.73, "tensor": [[-2.6, 0.21, 0.43], [0.14, -1.56, -0.06], [0.4, -0.03, -1.03]]}, {"site": "O7", "mean": -1.67, "tensor": [[-2.36, 0.1, 0.58], [0.14, -1.55, 0], [0.53, -0.01, -1.1]]}], "infrared_active_frequencies_cm-1": [89, 101, 141, 154, 159, 182, 198, 206, 219, 237, 249, 262, 270, 272, 279, 294, 317, 348, 361, 413, 416, 429, 441, 470, 475, 484, 495, 548, 554, 580, 661, 704, 796, 887, 906, 913, 1000, 1033, 1077, 1087, 1117, 1119, 1129, 1151, 1314, 1355, 1390, 1429, 1468, 1476, 1493, 1525, 1728, 1749, 2537, 3025, 3103, 3130, 3135, 3176, 3217, 3245, 3511], "permittivity_that_each_adds": [0.01, 0.1, 0.02, 0.05, 0.03, 0.06, 0.04, 0.03, 0.25, 0.11, 0.15, 0.3, 0.06, 0.04, 0.05, 0.06, 0.08, 0.16, 0.07, 0.04, 0.03, 0.0, 0.03, 0.02, 0.01, 0.02, 0.02, 0.04, 0.01, 0.04, 0.02, 0.06, 0.02, 0.02, 0.07, 0.01, 0.02, 0.04, 0.05, 0.01, 0.05, 0.03, 0.04, 0.03, 0.01, 0.0, 0.0, 0.01, 0.0, 0.0, 0.0, 0.01, 0.0, 0.0, 0.06, 0.0, 0.0, 0.0, 0.01, 0.0, 0.02, 0.01, 0.01], "other_optical_frequencies_cm-1": [56, 63, 100, 108, 119, 146, 153, 179, 183, 191, 206, 211, 229, 242, 251, 256, 268, 280, 293, 319, 348, 367, 409, 414, 427, 458, 469, 482, 494, 495, 551, 556, 567, 641, 705, 795, 882, 905, 914, 1004, 1043, 1075, 1085, 1119, 1121, 1142, 1151, 1313, 1362, 1393, 1450, 1478, 1485, 1501, 1532, 1731, 1746, 2546, 3025, 3103, 3130, 3140, 3179, 3214, 3230, 3505], "highest_polar_longitudinal_frequency_cm-1": 3528}, "ground_state": {"method": "r²SCAN+U+rVV10", "program": "dft", "energy_above_hull_meV_per_atom": 90, "magnetic_order": "antiferromagnetic"}, "notes_on_the_results": {"notes": ["Of the 2.55 that the ions add to the mean permittivity, 0.30 comes from the vibration at 262 cm⁻¹ (kinetic energy 34% O, 22% H, 20% Fe and 15% N) and 0.25 from that at 219 cm⁻¹ (40% O, 26% Fe and 16% N). The polar vibrations' mean frequency, weighted by what each adds and taken over inverse squares, is 256 cm⁻¹.", "The lowest optical vibration's kinetic energy is 43% O, 22% P, 13% Fe and 13% C, and the highest one's 94% H.", "A proton lies in a short hydrogen bond, which harmonic vibrations describe poorly.", "The structure's symmetry forbids piezoelectricity.", "A comparison in PBEsol, with a U of 3.5 eV on Fe, without dispersion forces, on the crystal relaxed again, gave no result. The electrons, or their response, did not reach self-consistency. That relaxation, and any run in PBEsol with phonons or Berry phases, count in this record's times, but not in its values."]}, "run_times": {"this_property": ["r²SCAN+U+rVV10 finite-difference Γ-point phonons with their ground state (88 atoms, 12 k-points, spin-polarised): 1.8 h on 16 vCPUs (Intel Xeon).", "r²SCAN+U+rVV10 single point with Berry-phase polarisation, 133 runs (88 atoms, 18 k-points, spin-polarised): 19 s to 2.1 min each on 16 vCPUs, summing to 1.7 h.", "HSE06 single point (88 atoms, 8 k-points, spin-polarised): 31 min on 16 vCPUs (AMD EPYC).", "HSE06 DFPT permittivity and Born charges with their ground state (88 atoms, 8 k-points, spin-polarised): 79 min on 32 vCPUs (AMD EPYC).", "PBEsol+U single point, 2 runs (88 atoms, 12 k-points, spin-polarised): 10 to 11 s each on 16 vCPUs (AMD EPYC).", "PBEsol+U search for the lowest filling of the orbitals (88 atoms, 8 k-points, spin-polarised, light settings): 94 s on 16 vCPUs (AMD EPYC).", "PBEsol+U relaxation, 2 runs (88 atoms, spin-polarised): 36 s (60 k-points, 2 steps) and 55 s (12 k-points, 13 steps) on 16 vCPUs (AMD EPYC).", "PBEsol+U single point with band energies, 2 runs (88 atoms, 60 k-points, spin-polarised): 29 s (bands at 7 k-points) and 73 s (bands at 66 k-points) on 16 vCPUs (AMD EPYC).", "PBEsol+U DFPT Γ-point phonons, permittivity and Born charges with their ground state, with its SCF unconverged, 2 runs (88 atoms, 12 k-points, spin-polarised): 4.6 to 5.0 h each on 16 vCPUs.", "Together these used 262 vCPU-hours."]}}